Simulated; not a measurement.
{"series": "The ions of ZrHX3, in the gas", "what_changes": "the ligand X", "about": "These values are gathered from the members' own records, and the series may have further members that aren't given here. A pair of members is compared in the methods that have both. The methods disagree on it if two put it in opposite orders, each by more than any stated margin, and it's otherwise too close to tell if one is within that margin. Signs are counted likewise. A percentage is null where the mean size is within the margin. Agreement between methods doesn't show that they're right.", "quantities": [{"quantity": "the vertical ionisation energy, in eV", "methods_and_checks": ["Single points in PySCF, in a triple-zeta basis with diffuse functions (quadruple zeta for CCSD(T)), on ωB97X-D3(BJ) structures, with a shared spin–orbit shift and, unless the value is vertical, zero-point energy. A member may never have been made. The check that follows covers only the members that are marked as within it. On 24 measured vertical ionisation energies of transition metals' compounds (d⁰ and d¹⁰ halides and oxides, metallocenes and two carbonyls), ωB97M-V is off by a mean of 0.22 eV (2.3%), which passes the limit of 5% that was set beforehand, as do its trends."], "members": [{"member": "ZrH(iPr)3 (X = iPr, isopropyl)", "note": "ZrH(iPr)3 has 1 further Zr–C contact at a bonding distance (2.63 Å) and 3 further Zr–H contacts at a bonding distance (2.28, 2.32, 2.35 Å).", "ωB97M-V": 7.81, "PBE0-D3(BJ)": 7.52, "r²SCAN-D4": 7.3, "B2GP-PLYP-D3(BJ)": 7.77}, {"member": "ZrH(vinyl)3 (X = vinyl, vinyl)", "note": "ZrH(vinyl)3 has 3 further Zr–C contacts at a bonding distance (2.54 Å) and 3 further Zr–H contacts at a bonding distance (2.25 Å).", "ωB97M-V": 9.17, "PBE0-D3(BJ)": 8.78, "r²SCAN-D4": 8.49, "B2GP-PLYP-D3(BJ)": 8.99, "CCSD(T)": 9.13}, {"member": "ZrHF3 (X = F)", "ωB97M-V": 11.83, "PBE0-D3(BJ)": 11.57, "r²SCAN-D4": 11.42, "B2GP-PLYP-D3(BJ)": 11.61, "CCSD(T)": 11.71}, {"member": "ZrHCl3 (X = Cl)", "ωB97M-V": 11.57, "PBE0-D3(BJ)": 11.22, "r²SCAN-D4": 11.05, "B2GP-PLYP-D3(BJ)": 11.28, "CCSD(T)": 11.4}, {"member": "ZrH(NHMe)3 (X = NHMe, methylamido)", "ωB97M-V": 8.64, "PBE0-D3(BJ)": 8.09, "r²SCAN-D4": 7.74, "B2GP-PLYP-D3(BJ)": 8.62, "CCSD(T)": 8.7}], "agreement": {"margin": 0.05, "all methods": {"on_each_member's_sign": {"agree": 5, "disagree": 0}, "on_each_pair's_order": {"agree": 10, "disagree": 0}}, "PBE0-D3(BJ) against ωB97M-V": {"on_each_member's_sign": {"agree": 5, "disagree": 0}, "on_each_pair's_order": {"agree": 10, "disagree": 0}, "mean_difference": -0.368, "mean_absolute_difference_as_percent_of_the_mean_size": 3.8, "mean_absolute_difference_in_changes_between_members_as_percent_of_their_mean_size": 6.2}, "r²SCAN-D4 against ωB97M-V": {"on_each_member's_sign": {"agree": 5, "disagree": 0}, "on_each_pair's_order": {"agree": 10, "disagree": 0}, "mean_difference": -0.604, "mean_absolute_difference_as_percent_of_the_mean_size": 6.2, "mean_absolute_difference_in_changes_between_members_as_percent_of_their_mean_size": 10.5}, "B2GP-PLYP-D3(BJ) against ωB97M-V": {"on_each_member's_sign": {"agree": 5, "disagree": 0}, "on_each_pair's_order": {"agree": 10, "disagree": 0}, "mean_difference": -0.15, "mean_absolute_difference_as_percent_of_the_mean_size": 1.5, "mean_absolute_difference_in_changes_between_members_as_percent_of_their_mean_size": 6.6}, "CCSD(T) against ωB97M-V": {"on_each_member's_sign": {"agree": 4, "disagree": 0}, "on_each_pair's_order": {"agree": 6, "disagree": 0}, "mean_difference": -0.0675, "mean_absolute_difference_as_percent_of_the_mean_size": 0.9, "mean_absolute_difference_in_changes_between_members_as_percent_of_their_mean_size": 6.4}}}, {"quantity": "the adiabatic ionisation energy, in eV", "methods_and_checks": ["Single points in PySCF, in a triple-zeta basis with diffuse functions (quadruple zeta for CCSD(T)), on ωB97X-D3(BJ) structures, with a shared spin–orbit shift and, unless the value is vertical, zero-point energy. A member may never have been made. Each ion has the lowest form that any start reached. Other isomers weren't searched for, and may lie lower. The check that follows covers only the members that are marked as within it. On 23 measured adiabatic ionisation energies of transition metals' compounds (small oxides, carbonyls, Cp compounds and three monofluorides), ωB97M-V is off by a mean of 0.22 eV (2.9%), which passes the limit of 5% that was set beforehand, as do its trends."], "members": [{"member": "ZrH(iPr)3 (X = iPr, isopropyl)", "note": "ZrH(iPr)3 has 1 further Zr–C contact at a bonding distance (2.63 Å) and 3 further Zr–H contacts at a bonding distance (2.28, 2.32, 2.35 Å). ZrH(iPr)3⁺ has 2 new Zr–H contacts at a bonding distance (2.30, 2.31 Å). So this value isn't comparable with an intact ion's.", "ωB97M-V": 6.91, "PBE0-D3(BJ)": 6.76, "r²SCAN-D4": 6.65, "B2GP-PLYP-D3(BJ)": 6.9}, {"member": "ZrH(vinyl)3 (X = vinyl, vinyl)", "note": "ZrH(vinyl)3 has 3 further Zr–C contacts at a bonding distance (2.54 Å) and 3 further Zr–H contacts at a bonding distance (2.25 Å). ZrH(vinyl)3⁺ has 1 new C–C contact at a bonding distance (1.43 Å). So this value isn't comparable with an intact ion's.", "ωB97M-V": 5.88, "PBE0-D3(BJ)": 5.63, "r²SCAN-D4": 5.66, "B2GP-PLYP-D3(BJ)": 5.86, "CCSD(T)": 5.99}, {"member": "ZrHF3 (X = F)", "ωB97M-V": 10.8, "PBE0-D3(BJ)": 10.6, "r²SCAN-D4": 10.55, "B2GP-PLYP-D3(BJ)": 10.67, "CCSD(T)": 10.78}, {"member": "ZrHCl3 (X = Cl)", "note": "ZrHCl3⁺ has 1 stretched or broken Zr–H bond (3.16 Å) and 1 new Cl–H contact at a bonding distance (1.29 Å). So this value isn't comparable with an intact ion's.", "ωB97M-V": 9.84, "PBE0-D3(BJ)": 9.78, "r²SCAN-D4": 9.86, "B2GP-PLYP-D3(BJ)": 9.92, "CCSD(T)": 9.97}, {"member": "ZrH(NHMe)3 (X = NHMe, methylamido)", "ωB97M-V": 7.77, "PBE0-D3(BJ)": 7.53, "r²SCAN-D4": 7.42, "B2GP-PLYP-D3(BJ)": 7.73, "CCSD(T)": 7.84}], "agreement": {"margin": 0.05, "all methods": {"on_each_member's_sign": {"agree": 5, "disagree": 0}, "on_each_pair's_order": {"agree": 10, "disagree": 0}}, "PBE0-D3(BJ) against ωB97M-V": {"on_each_member's_sign": {"agree": 5, "disagree": 0}, "on_each_pair's_order": {"agree": 10, "disagree": 0}, "mean_difference": -0.18, "mean_absolute_difference_as_percent_of_the_mean_size": 2.2, "mean_absolute_difference_in_changes_between_members_as_percent_of_their_mean_size": 3.7}, "r²SCAN-D4 against ωB97M-V": {"on_each_member's_sign": {"agree": 5, "disagree": 0}, "on_each_pair's_order": {"agree": 10, "disagree": 0}, "mean_difference": -0.212, "mean_absolute_difference_as_percent_of_the_mean_size": 2.7, "mean_absolute_difference_in_changes_between_members_as_percent_of_their_mean_size": 6.1}, "B2GP-PLYP-D3(BJ) against ωB97M-V": {"on_each_member's_sign": {"agree": 5, "disagree": 0}, "on_each_pair's_order": {"agree": 10, "disagree": 0}, "mean_difference": -0.024, "mean_absolute_difference_as_percent_of_the_mean_size": 0.7, "mean_absolute_difference_in_changes_between_members_as_percent_of_their_mean_size": 3.5}, "CCSD(T) against ωB97M-V": {"on_each_member's_sign": {"agree": 4, "disagree": 0}, "on_each_pair's_order": {"agree": 6, "disagree": 0}, "mean_difference": 0.0725, "mean_absolute_difference_as_percent_of_the_mean_size": 1.0, "mean_absolute_difference_in_changes_between_members_as_percent_of_their_mean_size": 2.9}}}, {"quantity": "the adiabatic electron affinity, in eV", "methods_and_checks": ["Single points in PySCF, in a triple-zeta basis with diffuse functions (quadruple zeta for CCSD(T)), on ωB97X-D3(BJ) structures, with a shared spin–orbit shift and, unless the value is vertical, zero-point energy. A member may never have been made. Each ion has the lowest form that any start reached. Other isomers weren't searched for, and may lie lower. The check that follows covers only the members that are marked as within it. On 36 measured adiabatic electron affinities of transition metals' compounds (mostly oxides and carbonyls, with only two halides), ωB97M-V is off by a mean of 0.20 eV (9.8%), which passes the limit of 12% that was set beforehand, as do its trends."], "members": [{"member": "ZrH(iPr)3 (X = iPr, isopropyl)", "note": "ZrH(iPr)3 has 1 further Zr–C contact at a bonding distance (2.63 Å) and 3 further Zr–H contacts at a bonding distance (2.28, 2.32, 2.35 Å). The methods disagree on the form of ZrH(iPr)3⁻: another is lower in r²SCAN-D4, by up to 0.10 eV.", "ωB97M-V": 0.27, "PBE0-D3(BJ)": 0.17, "r²SCAN-D4": 0.16, "B2GP-PLYP-D3(BJ)": 0.09}, {"member": "ZrH(vinyl)3 (X = vinyl, vinyl)", "note": "ZrH(vinyl)3 has 3 further Zr–C contacts at a bonding distance (2.54 Å) and 3 further Zr–H contacts at a bonding distance (2.25 Å). ZrH(vinyl)3⁻ has 2 stretched or broken Zr–H bonds (3.23, 3.36 Å). So this value isn't comparable with an intact ion's.", "ωB97M-V": 0.42, "PBE0-D3(BJ)": 0.52, "r²SCAN-D4": 0.6, "B2GP-PLYP-D3(BJ)": 0.38, "CCSD(T)": 0.45}, {"member": "ZrHF3 (X = F)", "ωB97M-V": 0.54, "PBE0-D3(BJ)": 0.54, "r²SCAN-D4": 0.56, "B2GP-PLYP-D3(BJ)": 0.5, "CCSD(T)": 0.51}, {"member": "ZrHCl3 (X = Cl)", "ωB97M-V": 1.54, "PBE0-D3(BJ)": 1.46, "r²SCAN-D4": 1.42, "B2GP-PLYP-D3(BJ)": 1.4, "CCSD(T)": 1.44}, {"member": "ZrH(NHMe)3 (X = NHMe, methylamido)", "note": "In ωB97M-V the anion lies above the neutral and a free electron, so it's at best metastable.", "ωB97M-V": -0.29, "PBE0-D3(BJ)": -0.2, "r²SCAN-D4": -0.18, "B2GP-PLYP-D3(BJ)": -0.39, "CCSD(T)": -0.29}], "agreement": {"margin": 0.05, "all methods": {"on_each_member's_sign": {"agree": 5, "disagree": 0}, "on_each_pair's_order": {"agree": 9, "disagree": 0, "too_close_to_tell": 1}}, "PBE0-D3(BJ) against ωB97M-V": {"on_each_member's_sign": {"agree": 5, "disagree": 0}, "on_each_pair's_order": {"agree": 9, "disagree": 0, "too_close_to_tell": 1}, "mean_difference": 0.002, "mean_absolute_difference_as_percent_of_the_mean_size": 12.1, "mean_absolute_difference_in_changes_between_members_as_percent_of_their_mean_size": 14.5}, "r²SCAN-D4 against ωB97M-V": {"on_each_member's_sign": {"agree": 5, "disagree": 0}, "on_each_pair's_order": {"agree": 9, "disagree": 0, "too_close_to_tell": 1}, "mean_difference": 0.016, "mean_absolute_difference_as_percent_of_the_mean_size": 17.6, "mean_absolute_difference_in_changes_between_members_as_percent_of_their_mean_size": 20.9}, "B2GP-PLYP-D3(BJ) against ωB97M-V": {"on_each_member's_sign": {"agree": 5, "disagree": 0}, "on_each_pair's_order": {"agree": 10, "disagree": 0}, "mean_difference": -0.1, "mean_absolute_difference_as_percent_of_the_mean_size": 16.3, "mean_absolute_difference_in_changes_between_members_as_percent_of_their_mean_size": 9.7}, "CCSD(T) against ωB97M-V": {"on_each_member's_sign": {"agree": 4, "disagree": 0}, "on_each_pair's_order": {"agree": 6, "disagree": 0}, "mean_difference": -0.025, "mean_absolute_difference_as_percent_of_the_mean_size": 5.7, "mean_absolute_difference_in_changes_between_members_as_percent_of_their_mean_size": 7.5}}}, {"quantity": "the peak of the total cross section for ionisation by electrons, in Å²", "methods_and_checks": ["The binary-encounter-Bethe (BEB) model, on PySCF's Hartree–Fock orbitals with its threshold moved to DFT's ionisation energy, or on G₀W₀'s levels from ωB97X-D3(BJ). Both have core potentials beyond Ne. On 1 measured peak cross section of a transition metal's compound, BEB on Hartree–Fock's levels is off by 0.30 Å² (2.0%), but that is too few to judge."], "members": [{"member": "ZrH(iPr)3 (X = iPr, isopropyl)", "note": "ZrH(iPr)3 has 1 further Zr–C contact at a bonding distance (2.63 Å) and 3 further Zr–H contacts at a bonding distance (2.28, 2.32, 2.35 Å).", "BEB on Hartree–Fock's levels": 30.0, "BEB on G₀W₀'s levels": 34.4}, {"member": "ZrH(vinyl)3 (X = vinyl, vinyl)", "note": "ZrH(vinyl)3 has 3 further Zr–C contacts at a bonding distance (2.54 Å) and 3 further Zr–H contacts at a bonding distance (2.25 Å).", "BEB on Hartree–Fock's levels": 19.6, "BEB on G₀W₀'s levels": 22.0}, {"member": "ZrHF3 (X = F)", "BEB on Hartree–Fock's levels": 6.57, "BEB on G₀W₀'s levels": 7.85}, {"member": "ZrHCl3 (X = Cl)", "BEB on Hartree–Fock's levels": 13.0, "BEB on G₀W₀'s levels": 14.7}, {"member": "ZrH(NHMe)3 (X = NHMe, methylamido)", "BEB on Hartree–Fock's levels": 20.7, "BEB on G₀W₀'s levels": 23.3}], "agreement": {"BEB on G₀W₀'s levels against BEB on Hartree–Fock's levels": {"on_each_member's_sign": {"agree": 5, "disagree": 0}, "on_each_pair's_order": {"agree": 10, "disagree": 0}, "mean_difference": 2.48, "mean_absolute_difference_as_percent_of_the_mean_size": 13.8, "mean_absolute_difference_in_changes_between_members_as_percent_of_their_mean_size": 13.1}}}, {"quantity": "the mean static electronic polarisability, in Å³", "methods_and_checks": ["ωB97M-V without its VV10 term, in PySCF, with all electrons in x2c-TZVPPall and diffuse functions. The polarisability is the electronic part alone, from the dipole in small static fields. The check that follows covers only the members that are marked as within it. On 16 measured polarisabilities (of hydrides, halides, three metallocenes and OsO4), ωB97M-V is off by a mean of 0.31 Å³ (3.6%), which passes the limit of 6% that was set beforehand, as do its trends."], "members": [{"member": "ZrH(iPr)3 (X = iPr, isopropyl)", "note": "ZrH(iPr)3 has 1 further Zr–C contact at a bonding distance (2.63 Å) and 3 further Zr–H contacts at a bonding distance (2.28, 2.32, 2.35 Å).", "ωB97M-V": 24.2}, {"member": "ZrH(vinyl)3 (X = vinyl, vinyl)", "note": "ZrH(vinyl)3 has 3 further Zr–C contacts at a bonding distance (2.54 Å) and 3 further Zr–H contacts at a bonding distance (2.25 Å).", "ωB97M-V": 17.4}, {"member": "ZrHF3 (X = F)", "ωB97M-V": 5.85}, {"member": "ZrHCl3 (X = Cl)", "ωB97M-V": 12.6}, {"member": "ZrH(NHMe)3 (X = NHMe, methylamido)", "ωB97M-V": 16.8}]}]}